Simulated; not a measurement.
{"step": "Ni(tmeda)Cl2* → Ni(tmeda)Cl* + Cl*", "abbreviations": {"tmeda": "tetramethylethylenediamine, C6H16N2"}, "face": "Ni₂Al₃(10-11)", "about": "Part of a network of reactions for the thermal atomic layer deposition of Ni2Al3 on itself. The slab was cut from the crystal at rev-vdW-DF2's lattice (a = 4.023, c = 4.895 Å), and is 8.5 Å thick, with its lowest 56% of atoms held and Al outermost. In rev-vdW-DF2 it had the lowest surface energy of 27 endings of 9 low-index faces that aren't polar, each in its smallest cell, at chemical potentials midway between those of the film's equilibria with its two neighbouring solids. In rev-vdW-DF2's tests of this slab with Cl, CO and an adatom, a finer k-mesh than the energies' moved an energy of adsorption by up to 0.01 eV (0.9%), a wider cell (where the site was the same) by 0.01 eV (0.9%), and more held layers by 0.04 eV (2.9%), where the percentages are of those energies' mean size.", "method": "Plane-wave PAW DFT in our DFT code. rev-vdW-DF2 made the structures and vibrations, from starts that learned potentials proposed, and r²SCAN+rVV10, optB88-vdW and RPBE are single points on those structures. optB88-vdW is close kin to rev-vdW-DF2, so their agreement shows little, and RPBE has no dispersion, so it binds large fragments too weakly. A star marks what is adsorbed. Each fragment is alone in its cell on a clean face, where a film that grows is crowded and rough. Energies are electronic, with no zero-point energy unless they say so. The slab is Al96Ni48, with its lowest 80 atoms held, in a cell of 1.93 nm² by 27.5 Å, with a dipole correction. Its k-mesh is 2×2 shifted for structures and 3×3 for energies, which are extrapolated from a Gaussian smearing of 0.2 eV. Each energy had a search for lower electronic states. rev-vdW-DF2's also tested for a magnet, and the other methods have spin only where it found one. Wavenumbers are with the slab held still, so by the reduced mass the stretch of a bond to one of its atoms is too low, by up to about half where that atom is much the lighter. Reactants and products are each at their lowest found, and apart, from runs that aren't among those timed here. For a metal complex that any cycle doses, a whole silane, H2, O2, O3 and N2O, that is only among the forms in which it lands from the gas. Free molecules and solids were relaxed in rev-vdW-DF2 too, in cells and meshes of their own, and each method has one cutoff for them and the slab. Atoms count as bonded within 1.22 times the sum of their covalent radii plus 0.1 Å, and hollows of different stacking aren't told apart.", "search": "The learned potential PET-MAD began 18 scans and 40 guesses with the bonds half made, and refined the lowest, which it also tried at 24 other places. Another learned potential climbed from 32 copies of the lowest tops. DFT tried 4 of the lowest paths, and a lower one may exist. Moves between sites and conformers are taken to be faster than the step. One calculator jumped between all these structures, which is the likely cause of any warning on its trajectory's energy.", "known_errors": ["Against 15 barriers of small molecules on Ru, Rh, Ir and NiAl, derived from measurements (three are those of functionals that match molecular beams, one of them RPBE), the mean absolute error was 0.41 eV (46% of the mean size) in rev-vdW-DF2, 0.50 (55%) in r²SCAN+rVV10, 0.35 (39%) in optB88-vdW and 0.16 (18%) in RPBE. On average rev-vdW-DF2 put the 7 from the gas 0.56 eV (77%) too low, the 5 splittings on the surface 0.29 eV (31%) too low and the 3 recombinations 0.28 eV (22%) too high. In rev-vdW-DF2, 29 differences between them of over 0.2 eV (0.87 on average) were 58% off, and 86% had the right sign. So rev-vdW-DF2 missed our pass mark (0.2 eV and 25%, with differences under 50% off and 85% right in sign). RPBE met it. Trends between faces are barely tested. No measured case had a halogen, a precursor or a large ligand, or was on Mo or a silicide.", "In all 26 whole reactions that were checked against tabulated enthalpies (of metal halides, carbonyls and RuO₄), all four methods put the way from the gaseous precursor to the film too far uphill, by a mean 1.6 to 1.9 eV a molecule (47% to 57% of the mean size). Their spread doesn't show this error, and how it's shared among the steps is unknown.", "A random 162 steps were searched again on PET-MAD alone, about three times as hard and from another seed. In rev-vdW-DF2 its top was over 0.1 eV lower (about 14% of a typical barrier) in 24, and that much higher in 11. Only 10 of the lower ones were converged saddles that lead to the products, and those were at most 0.5 eV lower.", "As a test of the program alone, VASP made r²SCAN+rVV10 single points on the same structures for 1099 steps of smaller fragments without spin. Its barriers differed from our DFT code's by a mean 0.004 eV (0.6% of their mean size), and by at most 0.03."], "outcome": "The top is a saddle that was converged on DFT's forces, with a negative curvature along its mode. DFT relaxations from its two sides gave the structures before and after it. Those could stop at 0.05 eV/Å, so either may be a shelf and no true minimum.", "top_above_the_reactants_eV": {"rev-vdW-DF2": 0.01, "r²SCAN+rVV10": 0.04, "optB88-vdW": 0.01, "RPBE": -0.01, "range": "0.05 eV, of values near zero (0.03 eV without RPBE)"}, "top_above_the_free_molecule_eV": {"rev-vdW-DF2": -4.9, "r²SCAN+rVV10": -4.43, "optB88-vdW": -5.02, "RPBE": -3.1, "range": "1.92 eV, 44% of their mean size (0.59 eV without RPBE)", "signs": "agree"}, "reaction_energy_eV": {"rev-vdW-DF2": -0.62, "r²SCAN+rVV10": -0.63, "optB88-vdW": -0.6, "RPBE": -0.83, "range": "0.23 eV, 34% of their mean size (0.03 eV without RPBE)", "signs": "agree"}, "rates": {"about": "By transition-state theory, at kT/h over the highest in free energy of the top and the two sides, with no tunnelling, diffusion or count of equivalent paths. Where two fragments meet, a constant is per site, and is to be multiplied by both coverages. The adsorbate's atoms vibrate harmonically on a rigid slab, with imaginary modes and those under 50 cm⁻¹ raised to that, which understates the entropy of what is loosely bound.", "°C": [200, 300, 400], "forward": {"rev-vdW-DF2_zero_point_change_to_the_top_eV": 0.0, "rev-vdW-DF2_prefactor_over_the_top_at_300_°C_per_s": "1.9e+12", "log10_rate_constant_per_s": {"rev-vdW-DF2": [12.2, 12.2, 12.2], "r²SCAN+rVV10": [11.9, 12.0, 12.1], "optB88-vdW": [12.2, 12.3, 12.3], "RPBE": [12.4, 12.4, 12.4], "range": [0.5, 0.4, 0.3], "range_without_RPBE": [0.3, 0.3, 0.2]}}, "backward": {"rev-vdW-DF2_zero_point_change_to_the_top_eV": 0.0, "rev-vdW-DF2_prefactor_over_the_top_at_300_°C_per_s": "1.7e+12", "log10_rate_constant_per_s": {"rev-vdW-DF2": [5.6, 6.8, 7.6], "r²SCAN+rVV10": [5.2, 6.4, 7.3], "optB88-vdW": [5.8, 6.9, 7.7], "RPBE": [3.5, 5.1, 6.1], "range": [2.3, 1.8, 1.6], "range_without_RPBE": [0.6, 0.5, 0.4]}}, "from_the_gas": {"about": "Of an ideal gas that is trapped at every collision, and then either leaves or takes this step, on 15 sites a nm².", "collisions_per_site_and_s_at_10_Pa": [5200.0, 4700.0, 4300.0], "log10_chance_per_collision": {"rev-vdW-DF2": [0.0, 0.0, 0.0], "r²SCAN+rVV10": [0.0, 0.0, 0.0], "optB88-vdW": [0.0, 0.0, 0.0], "RPBE": [0.0, 0.0, 0.0], "range": [0.0, 0.0, 0.0], "range_without_RPBE": [0.0, 0.0, 0.0]}}}, "in_rev-vdW-DF2": {"apart": {"Ni(tmeda)Cl2*": "Ni to 4 Al; N to 1 Al; Cl to 1 Al (×2)", "Ni(tmeda)Cl*": "Ni to 4 Al; N to 1 Al; Cl to 1 Al", "Cl*": "Cl to 2 Al"}, "along_the_path": {"before": {"eV_against_the_top_on_the_structures_mesh": -0.01, "parting_Ni1–Cl27_Å": 2.56, "bonded": "Ni to 4 Al; N to 1 Al; Cl to 1 Al (×2)"}, "top": {"eV_against_the_top_on_the_structures_mesh": 0.0, "parting_Ni1–Cl27_Å": 2.79, "bonded": "Ni to 4 Al; N to 1 Al; Cl to 1 Al (×2)"}, "after": {"eV_against_the_top_on_the_structures_mesh": -0.26, "parting_Ni1–Cl27_Å": 4.22, "bonded": "Ni to 4 Al; N to 1 Al; Cl to 1 Al (×2)"}}, "at_the_top": {"bonds_to_the_slab_Å": {"Ni1–Al(s)": [2.35, 2.44, 2.46, 2.46], "N17–Al(s)": [2.28], "Cl26–Al(s)": [2.36], "Cl27–Al(s)": [2.32]}, "own_bonds_Å": {"Ni1–N6": 2.15, "C2–N6": 1.48, "N6–C7": 1.49, "N6–C11": 1.48, "C11–C14": 1.52, "C14–N17": 1.5, "N17–C18": 1.49, "N17–C22": 1.48, "Ni1–Cl26": 2.47}, "bader_charge_e": -2.84, "bader_charges_e": {"Ni1": -1.19, "C2": 0.29, "N6": -0.93, "C7": 0.28, "C11": 0.3, "C14": 0.27, "N17": -1.08, "C18": 0.28, "C22": 0.28, "Cl26": -0.77, "Cl27": -0.8}, "work_function_eV": {"clean": 3.88, "with_it": 3.27}, "largest_move_of_a_slab_atom_Å": 0.31, "wavenumbers_cm-1": "37i 61 66 73 76 104 121 134 139 154 158 164 196 213 215 218 224 239 264 290 297 308 314 339 349 440 446 465 495 522 785 808 847 962 976 994 1007 1055 1064 1078 1093 1119 1131 1171 1174 1213 1227 1263 1299 1333 1376 1384 1393 1409 1410 1419 1422 1424 1425 1438 1440 1442 1445 1450 1458 2858 2882 2888 2888 2898 2900 2907 2933 2973 2979 2980 3017 3018 3021 3055 3061", "structure_Å": "Ni1 0.00 0.00 1.55; C2 -0.53 -0.29 4.46; H3 -0.31 -1.35 4.29; H4 -1.13 -0.16 5.38; H5 0.43 0.24 4.57; N6 -1.24 0.28 3.29; C7 -1.44 1.73 3.52; H8 -0.47 2.24 3.58; H9 -2.02 2.16 2.69; H10 -2.00 1.89 4.46; C11 -2.59 -0.31 3.16; H12 -3.22 0.06 4.00; H13 -3.03 0.09 2.23; C14 -2.62 -1.82 3.13; H15 -2.57 -2.22 4.16; H16 -1.75 -2.22 2.57; N17 -3.85 -2.37 2.49; C18 -5.07 -1.69 3.01; H19 -5.96 -2.20 2.62; H20 -5.08 -1.72 4.11; H21 -5.11 -0.65 2.66; C22 -3.95 -3.79 2.90; H23 -4.81 -4.26 2.42; H24 -4.06 -3.86 4.00; H25 -3.03 -4.32 2.60; Cl26 1.67 1.59 2.43; Cl27 1.86 -1.95 2.30; Al(s) -0.96 -1.62 0.00; Al(s) 1.22 1.58 0.11; Al(s) -1.42 1.02 -0.02; Al(s) 1.69 -1.10 0.14; Al(s) -3.68 -2.26 0.22"}}, "notes": ["Whatever has over nine atoms other than H is in a wider cell than the rest. Each energy is taken against its own cell's clean slab."], "doubts": ["Some of these results are doubtful; see the notes after them."], "notes_on_the_results": {"doubts": ["Each method takes the free molecule at its own lowest spin, with 0 unpaired electrons in rev-vdW-DF2, but 2 in r²SCAN+rVV10 and 2 in RPBE. On the surface they all began from rev-vdW-DF2's spin, so one that favours another may bind it too weakly, by up to several tenths of an eV.", "On PET-MAD the molecule broke as it landed in 26 of 112 tries, so it probably also has a faster way to split than this one."]}, "run_times": ["a search for a fragment's poses with the learned potential PET-MAD (171 atoms): 2,058 s on 16 vCPUs (Intel Xeon).", "a search for a step's saddles with the learned potential PET-MAD (171 atoms): 3,086 s on 16 vCPUs (Intel Xeon).", "rev-vdW-DF2 search for a saddle and its ends in our DFT code, with the learned potential PET-MAD choosing the steps, 4 runs (171 atoms): 290 to 1,453 s each on 16 vCPUs (AMD EPYC, Intel Xeon).", "rev-vdW-DF2 relaxation of a slab in our DFT code (144 atoms): 128 s on 16 vCPUs (Intel Xeon).", "rev-vdW-DF2 single point on a slab in our DFT code, with a search for lower electronic states, 2 runs (144 atoms): 99 to 707 s each on 16 vCPUs (AMD EPYC, Intel Xeon).", "r²SCAN+rVV10 single point on a slab in our DFT code, with a search for lower electronic states, 2 runs (144 to 171 atoms): 380 to 459 s each on 16 vCPUs (AMD EPYC, Intel Xeon).", "optB88-vdW single point on a slab in our DFT code, with a search for lower electronic states, 2 runs (144 to 171 atoms): 102 to 131 s each on 16 vCPUs (AMD EPYC).", "RPBE single point on a slab in our DFT code, with a search for lower electronic states, 2 runs (144 to 171 atoms): 76 to 242 s each on 16 vCPUs (AMD EPYC, Intel Xeon).", "searches for saddles and their ends with a learned potential, and not DFT (171 atoms): 25 s on one shared H100.", "a run of our DFT code that needed more memory (171 atoms): 788 s on 16 vCPUs (Intel Xeon).", "rev-vdW-DF2 single point on a slab in our DFT code, with a search for lower electronic states (171 atoms): 538 s on 32 vCPUs (Intel Xeon).", "rev-vdW-DF2 force constants of an adsorbate by finite differences in our DFT code, 5 runs (171 atoms): 1,185 to 1,981 s each on 16 vCPUs (AMD EPYC, Intel Xeon)."]}